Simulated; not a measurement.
{"formula": "Tl2MnCl3F", "space_group": "Immm", "property": "relaxed structure and formation energy", "method": {"name": "r²SCAN+U+rVV10 (U = 1.7 eV on Mn)", "program": "our DFT code", "known_error": "On oxides and halides with a U in our tests, it missed measured formation enthalpies by 0.03 eV per atom and volumes by 2% on average. Its competing phases and elements may have used any of our builds. Put on one zero, their energies agreed within 0.13 meV per atom in nine of ten, but about one magnetic run in fifty ended in another state."}, "notes": ["A learned potential took the relaxation's first steps, and DFT finished it. No distortion of lower symmetry was looked for, except any that an order of spins or orbitals brings, so the crystal may be unstable against one.", "The values with spin–orbit coupling rest on a further run, with no atom moved and the spins started along c. All the others leave it out. In our tests on six compounds, our DFT code and VASP differed by 0.01 eV per atom on average in the coupling's effect on the formation energy.", "The hull is built from a list of measured and predicted phases of these elements, in the same method. Most of those were relaxed by a learned potential and then loosely by DFT, which in a few left the potential's cell as it was.", "The energies of the metals with a U, and of O₂, F₂ and Cl₂, each have a shift that is fitted to measured formation enthalpies.", "In our tests on fluorides of Cr and Co, the method favoured the metal's higher valence by about 0.2 eV per metal atom, which bears on the energy above the hull.", "A label such as Cl1 counts that element's sites, in the structure's order.", "The formation energy is relative to hcp Tl, Mn's fitted energy, Cl₂'s fitted energy and F₂'s fitted energy.", "Our list of phases has no other structure of this formula, so none was compared.", "Its gap is called direct or indirect in the zone of the magnetic cell, which is twice as large as the crystal's primitive cell and folds its bands.", "In our tests on five chlorides and bromides, the gap in r²SCAN with a U was up to 1.5 eV too narrow. We have tested no fluoride, whose gap may be several eV too narrow.", "With spin–orbit coupling a gap in r²SCAN+U+rVV10 is usually too narrow, so it needn't be nearer the real one than the gap without.", "r²SCAN+U+rVV10 can choose the wrong magnetic order, or give one to a crystal that really has none."], "values": {"formation_energy_eV_per_atom": -1.644, "energy_above_hull_meV_per_atom": 12, "band_gap_eV": 2.89, "gap_is_direct": true, "least_direct_gap_eV": 2.89, "density_g_per_cm3": 5.72, "volume_Å3_per_atom": 24.43, "magnetic_order": "antiferromagnetic", "kind_of_order_is_decided_in_this_method": true, "net_moment_μB_per_formula_unit": 0.0, "formation_energy_with_spin_orbit_eV_per_atom": -1.592, "band_gap_with_spin_orbit_eV": 2.63, "dimensions_of_bonding": 3, "is_polar": false, "nearest_neighbours_Å": {"Mn–F": 2.04, "Mn–Cl": 2.55, "Tl–Cl": 3.19}, "neighbours": {"Tl": "7 Cl (3 at 3.19 and 4 at 3.26 Å)", "Mn": "2 F at 2.04 Å (180° apart) and 4 Cl (2 at 2.55 and 2 at 2.58 Å) [MnF₂Cl₄ octahedron]", "Cl1": "2 Mn at 2.55 Å (180° apart) and 4 Tl at 3.19 Å", "Cl2": "1 Mn at 2.58 Å and 5 Tl (1 at 3.19 and 4 at 3.26 Å)", "F": "2 Mn at 2.04 Å (180° apart)"}, "shortest_distances_of_other_pairs_Å": {"Tl–F": 3.54}, "lowest_mixture_of_other_formulas": [{"formula": "TlCl", "space_group": "Pm-3m", "share_of_atoms": 0.429, "formation_energy_eV_per_atom": -1.158, "structure_is_from": "the Materials Project"}, {"formula": "TlMnCl3", "space_group": "Pnma", "share_of_atoms": 0.357, "formation_energy_eV_per_atom": -1.48, "structure_is_from": "the Materials Project"}, {"formula": "MnF2", "space_group": "Pbcn", "share_of_atoms": 0.214, "formation_energy_eV_per_atom": -2.944, "structure_is_from": "the Materials Project"}], "energy_above_that_mixture_meV_per_atom": 12}, "structure": {"cell": {"a": 4.082, "b": 5.09, "c": 16.456}, "sites": [["Tl", "4i", 0, 0, 0.3508], ["Mn", "2a", 0, 0, 0], ["Cl", "2d", 0.5, 0, 0.5], ["Cl", "4i", 0, 0, 0.1568], ["F", "2b", 0, 0.5, 0.5]], "relaxed_in": "r²SCAN+U+rVV10 (U = 1.7 eV on Mn)", "before_relaxation": {"source": "a calculated one from the Alexandria database", "space_group": "Immm", "cell": {"a": 4.194, "b": 5.2, "c": 16.83}, "sites": [["Tl", "4i", 0, 0, 0.3514], ["Mn", "2a", 0, 0, 0], ["Cl", "2d", 0.5, 0, 0.5], ["Cl", "4i", 0, 0, 0.1551], ["F", "2b", 0, 0.5, 0.5]]}}, "notes_on_the_results": {"notes": ["Through its 7 Cl, Tl shares faces with 2 Tl, edges with 7 Tl and 4 Mn, and corners with 6 Tl and 1 Mn. Through its 4 Cl and 2 F, Mn shares edges with 8 Tl, and corners with 2 Tl and 4 Mn (Mn–F/Cl–Mn 180°).", "The MnF₂ in the mixture lies 3 meV per atom below its usual form, which is in space group P4_2/mnm (COD 9007535).", "Occupations of the d shells' natural orbitals, out of 1 for each spin, with U = 1.7 eV on Mn: Mn, majority 1.00 × 3, 0.99, 0.98 and minority 0.09, 0.08, 0.03 × 2, 0.02."]}, "run_times": {"relaxation_and_ground_state": ["The learned potential PET-OMat, first guess at the structure, which DFT may not use (7 atoms): 8 s on 4 vCPUs (Intel Xeon).", "Our DFT code, r²SCAN+U+rVV10 single point, 5 runs (spin-polarised): from 6 s (7 atoms, 64 k-points, light settings) to 9 s (14 atoms, 32 k-points, light settings) on 4 vCPUs (AMD EPYC), summing to 39 s.", "Our DFT code, r²SCAN+U+rVV10 single point, 2 runs (14 atoms, 36 k-points, spin-polarised, light settings): 3 to 4 s each on 16 vCPUs (AMD EPYC).", "Our DFT code, r²SCAN+U+rVV10 relaxation, 3 runs (spin-polarised): from 6 s (7 atoms, 240 k-points, 3 steps) to 11 s (14 atoms, 135 k-points, 4 steps) on 16 vCPUs, summing to 27 s.", "Our DFT code, r²SCAN+U+rVV10 single point with band energies, 3 runs (14 atoms, spin-polarised): from 10 s (135 k-points, bands at 34 k-points) to 12 s (135 k-points, bands at 69 k-points) on 16 vCPUs, summing to 33 s.", "Our DFT code, r²SCAN+U+rVV10+SOC single point with band energies, 2 runs (14 atoms, 20 k-points): 10 s (bands at 11 k-points) and 27 s (with a search for the band edges over many further k-points) on 16 vCPUs (AMD EPYC).", "Together these used 31 vCPU-minutes."]}}